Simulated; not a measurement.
{"formula": "Sr2La4P3O2", "space_group": "I4/mmm", "property": "optical response and colour of a metal", "method": {"name": "r²SCAN+rVV10", "program": "dft", "known_error": "In our tests on 21 metals, its reflectance near 633 nm missed the measured one by 4 percentage points in the median, but by 19 to 28 in copper, TiN and AuAl₂, and in an earlier test by 38 in VN."}, "notes": ["The spectrum is that of independent particles, without local fields or spin–orbit coupling. The free electrons' damping isn't calculated, but taken as 0.1 eV. The transitions between bands are smeared by 0.1 eV, and their lifetimes, which would smooth peaks and dips, are left out.", "A reflectance is a flat surface's at normal incidence, and the colour is that of its mirror reflection in daylight. They and ε are means over polarisations. The film is free-standing and has that mean ε, and the sunlight is AM1.5G. The sphere is far smaller than the wavelength, and a value for a range is a mean over photon energy. The dip is the lowest clear local minimum from 390 to 750 nm, and its place is only rough.", "r²SCAN+rVV10 misplaces the f levels of La, so the transitions from or to them are unreliable.", "The lowest plasmon is taken as the first energy at which ε₁ rises through zero with an ε₂ under 2, or under 5 if that zero is sharp. The strongest peak of energy loss can lie far higher. Over 8 eV ε₁ often grazes zero, so the plasmon can be many eV wide, and another zero could have counted. Its energy hasn't been tested against measurement."], "values": {"unscreened_plasma_energy_of_free_electrons_eV": 2.53, "least_unscreened_plasma_energy_over_polarisations_eV": 0.25, "polarisation_of_plasmon_and_onset": "across c", "lowest_plasmon_eV": 12.12, "interband_onset_eV": null, "reflectance_percent": {"450 nm": 31, "550 nm": 23, "633 nm": 23, "650 nm": 23}, "permittivity_at_633_nm": {"ε1": 5.3, "ε2": 5.0}, "dip_in_reflectance": {"wavelength_nm": 570, "reflectance_percent": 22}, "interband_ε2": {"0.5 eV": 16, "0.75 eV": 10, "1 eV": 11, "1.25 eV": 5.7, "1.5 eV": 5.9, "2 eV": 4.9, "3 eV": 8.2, "5 eV": 5.5}, "colour_CIELAB": {"L*": 56, "a*": 3, "b*": -10, "C*": 10}, "sunlight_absorbed_by_an_opaque_piece_percent": 65, "daylight_through_a_10_nm_film_percent": 62, "width_of_hyperbolic_range_eV": 0.09, "absorption_of_a_small_sphere_in_water_um2_per_um3": {"400 to 700 nm": 9.1, "700 to 1350 nm": 13}, "mean_interband_ε2_from_800_to_2500_nm": 9.8}, "structure": {"cell": {"a": 4.753, "c": 24.265}, "sites": [["Sr", "4e", 0, 0, 0.2981], ["La", "8g", 0, 0.5, 0.0787], ["P", "2a", 0, 0, 0], ["P", "4e", 0, 0, 0.1705], ["O", "4e", 0, 0, 0.3986]], "relaxed_in": "r²SCAN+rVV10", "starting_structure": "a calculated one from the Alexandria database"}, "ground_state": {"method": "r²SCAN+rVV10", "program": "dft", "energy_above_hull_meV_per_atom": 77, "magnetic_order": "none"}, "notes_on_the_results": {"notes": ["The free electrons' plasma energy is 2.53 eV (3.1 across c and 0.2 along c). The plasmon is given for light polarised across c, where the crystal conducts best. That polarisation's ε₁ first rises through zero at 1.32 eV, but with an ε₂ of 5.3 that is too damped to count as a plasmon. The lowest zero that is sharp, or has little loss, is the plasmon at 12.12 eV.", "Up to 8 eV, the mean ε₂ of the transitions between bands has a local peak of 12 at 3.4 eV. For light polarised across c, the ε₂ of the transitions between bands is already over 1 at 0.3 eV, the lowest energy that is looked at, so no onset is given. A clear window, in which it stays under 1 just above the plasmon, is looked for only where the plasmon lies under 5 eV.", "At 633 nm, by axis, ε is 3.8 + 3.1i across c and 8.4 + 8.7i along c. Depending on the polarisation, it reflects 17% across c and 34% along c, a contrast of 17 points.", "Between 0.5 and 5 eV, a small sphere of it in water absorbs with its most prominent peak at 1.24 eV, where its cross-section for each volume is 20 μm² per μm³ and ε is −2.5 + 4.7i for the polarisation that absorbs most. By 5 eV that cross-section has risen further, to 52. The sphere's plasmon needs ε₁ near −3.5 and a small ε₂.", "From 0.3 eV, the lowest energy that is looked at, to 0.39 eV the crystal is hyperbolic: ε₁ is negative for one polarisation and positive for another, and in both larger in size than ε₂. The loss matters least at 0.30 eV, where ε is −71 + 53i across c and 13 + 2.4i along c. Its upper end is set by the negative ε₁, and just beyond it ε is −35 + 35i across c."]}, "run_times": {"this_property": ["r²SCAN+rVV10 single point with independent-particle optics (11 atoms, 243 k-points, 181 bands, k·p interpolation between the k-points): 3.4 min on 4 vCPUs (Intel Xeon)."]}}